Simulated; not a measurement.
{"material": "P-6m2 WN(0001) on Fm-3m NiSi₂(111)", "family": "joints between two conductors", "design": {"substrate": "NiSi2", "film": "WN", "fit": 1}, "method": "One abrupt interface between two stoichiometric slabs in vacuum, at 0 K, with the film strained to the substrate. Indices are on the axes of each space group's standard setting. Each crystal was relaxed beforehand in r²SCAN+rVV10 in VASP. The learned potential PET-MAD ranked its faces and endings, and with D3 chose the arrangement, and but for magnetic metals and some other magnets set the film's thinning and inner displacements and each slab's far face, which DFT holds as they are. r²SCAN+rVV10 in our DFT code (PAW, 480 eV, dipole correction) relaxed up to 6 Å on each side of the interface, and the same atoms of each slab alone, for up to three pairs of endings. The values are those of the pair with the highest work of separation less the cost of its two cuts, which is the potential's less what the bare slabs gain in DFT.", "check_against_measurements": {"summary": "The works were compared with published values for 30 pairs. The 6 pairs of solid elements, whose values rest on estimated surface energies, were 0.27 J/m² off (root mean square), but the 24 of a metal on a carbide, nitride or boride, mostly measured as liquid drops and then raised by 28% (the median by which the solid metals' calculated surface energies exceed their liquids' measured surface tensions), were 1.3 J/m² too high on average, and their differences hardly beat predicting none (1.15 against 1.26 J/m²). The work functions of 41 faces, nearly all of elements, were 0.31 eV off, and 0.11 eV too low on average. Works between other compounds, and the distance, are unchecked. About a fifth of the library was added after this comparison: most of its magnets, ordered alloys and semimetals, every crystal of over 24 atoms, and those with Pr, Nd or a noble gas.", "properties": {"work of separation": {"bar": "missed, with an error in a change of 1.18 J/m², against a bar of 0.45 and 1.44 for predicting no change", "least_change_taken_as_resolved": "1.45 J/m²"}, "contact potential": {"bar": "missed, with an error in a change of 0.41 eV, against a bar of 0.30 and 0.82 for predicting no change", "least_change_taken_as_resolved": "0.45 eV"}}}, "warnings": ["Nothing tests how far the two crystals would react in time, or whether this interface could be grown. Other faces, endings or oxygen contents can give very different values."], "substrate": {"formula": "NiSi2", "space_group": "Fm-3m", "lattice_lengths_A": [5.375, 5.375, 5.375], "face": "(111)", "cells_in_the_ending": 1, "outer_planes_before_relaxing": "Si, Ni at 0.8 Å, Si at 1.6 Å", "on_the_relaxed_bare_face": "each element's outermost atom lies at a depth of 0.0 Å for Si and 0.7 Å for Ni", "bare_work_function_eV": 4.65}, "film": {"formula": "WN", "space_group": "P-6m2", "lattice_lengths_A": [2.845, 2.845, 2.888], "face": "(0001)", "cells_in_the_ending": 1, "outer_planes_before_relaxing": "W, N at 1.4 Å, W at 2.9 Å", "on_the_relaxed_bare_face": "each element's outermost atom lies at a depth of 0.0 Å for W and 1.4 Å for N", "note": "The lattice lengths are the unstrained crystal's, and the bare levels the strained film's.", "bare_work_function_eV": 5.24}, "fit": "7 cells of WN(0001) on 4 of NiSi₂(111), with [1-540] along [10-1], in 50.0 Å² and 104 atoms; the film is strained by +1.0% and +1.0% in the plane and −0.6% along its normal", "values": {"work_of_separation_J_per_m2": 4.16, "shortest_distance_across_A": 2.39, "contact_potential_eV": 0.59}, "standard_errors": {}, "definitions": {"work_of_separation_J_per_m2": "The energy to part the interface into two relaxed slabs, with the film still strained.", "shortest_distance_across_A": "The shortest distance between an atom of the substrate and one of the film.", "contact_potential_eV": "The film's work function less the substrate's, on the bare faces that join."}, "search": ["the learned potential PET-MAD, with D3's dispersion, relaxed 32 placings of 2 pairs of endings, and has a work of separation of 4.02 J/m² for this one", "NiSi₂ ends, before relaxing and in one cell of its face, in Si, Ni at 0.8 Å, Si at 1.6 Å", "WN ends, before relaxing and in one cell of its face, in W, N at 1.4 Å, W at 2.9 Å"], "other_endings": ["in the same DFT with WN ending in N, W at 1.4 Å, N at 2.9 Å, which ranks 1.62 J/m² behind: contact potential +2.41 eV and work of separation 2.53 J/m², with a bare work function of 7.06 eV for WN and N–Si nearest across (its joined cell's furthest atom, of Ni, moved 0.34 Å)"], "bonding": "shortest distance across 2.39 Å (W–Si, the film's atom first); contacts within 1.17 times their covalent radii and 0.7 Å of both atoms' shortest: W–Si 24.0 per nm² at 2.39–2.88 Å, W–Ni 14.0 per nm² at 2.81–3.09 Å", "structure": {"cell_A": [[7.601, 0.0, 0.0], [-3.8, 6.582, 0.0], [0.0, 0.0, 35.84]], "symbols": "Si Ni Si Si Ni Si Si Ni Si Si Ni Si Si Ni Si Si Ni Si Si Ni Si Si Ni Si Si Ni Si Si Ni Si Si Ni Si Si Ni Si Si Ni Si Si Ni Si Si Ni Si Si Ni Si N W N W N W N W N W N W N W N W N W N W N W N W N W N W N W N W N W N W N W N W N W N W N W N W N W N W N W N W", "substrate_atoms": 48, "positions_from_the_learned_potential_A": [[-0.0, 2.2, 6.69], [7.6, 0.0, 7.45], [1.9, 1.1, 8.17], [7.6, 0.0, 9.74], [1.9, 1.1, 10.53], [-0.0, 2.2, 11.28], [1.9, 1.1, 12.84], [-0.0, 2.19, 13.62], [-0.0, 0.01, 14.43], [-0.0, 2.19, 15.98], [7.55, 0.01, 16.8], [1.98, 0.85, 17.45], [-1.9, 5.49, 6.69], [5.7, 3.3, 7.45], [-0.0, 4.39, 8.17], [5.7, 3.29, 9.74], [-0.0, 4.39, 10.53], [-1.9, 5.49, 11.28], [-0.0, 4.38, 12.84], [-1.92, 5.48, 13.6], [-1.89, 3.29, 14.43], [-1.94, 5.46, 15.9], [-1.87, 3.32, 16.8], [0.17, 4.58, 17.45], [3.8, 2.2, 6.69], [3.8, 0.0, 7.45], [5.7, 1.1, 8.17], [3.8, 0.0, 9.74], [5.7, 1.1, 10.53], [3.8, 2.2, 11.28], [5.7, 1.1, 12.84], [3.81, 2.22, 13.6], [0.0, 6.58, 14.26], [3.8, 2.23, 15.9], [-0.0, 6.58, 16.47], [5.44, 1.15, 17.46], [1.9, 5.49, 6.69], [1.9, 3.3, 7.45], [3.8, 4.39, 8.17], [1.9, 3.29, 9.74], [3.8, 4.39, 10.53], [1.9, 5.49, 11.28], [3.8, 4.39, 12.82], [1.92, 5.47, 13.6], [1.89, 3.28, 14.43], [1.93, 5.47, 15.9], [1.91, 3.25, 16.8], [3.8, 4.38, 17.41], [2.16, 0.31, 29.15], [1.62, 1.88, 28.03], [2.16, 0.31, 26.49], [1.62, 1.88, 25.13], [2.17, 0.31, 23.72], [1.65, 1.87, 22.31], [2.2, 0.33, 20.86], [1.62, 1.98, 19.52], [3.25, 5.95, 29.15], [6.51, 0.94, 28.03], [3.25, 5.95, 26.49], [6.51, 0.94, 25.13], [3.25, 5.95, 23.72], [6.49, 0.93, 22.31], [3.26, 5.92, 20.92], [6.62, 0.9, 19.51], [-2.18, 4.07, 29.15], [-2.72, 5.64, 28.03], [-2.18, 4.07, 26.49], [-2.72, 5.64, 25.13], [-2.18, 4.07, 23.73], [-2.7, 5.66, 22.27], [-2.2, 4.09, 20.92], [-2.77, 5.68, 19.41], [0.53, 5.01, 29.15], [-0.01, 6.58, 28.03], [0.54, 5.01, 26.49], [-0.01, 6.58, 25.13], [0.54, 5.02, 23.72], [3.8, 0.0, 22.24], [0.52, 5.02, 20.86], [0.0, 6.58, 19.29], [2.7, 3.13, 29.15], [2.16, 4.7, 28.03], [2.71, 3.13, 26.49], [2.16, 4.7, 25.13], [2.71, 3.13, 23.72], [2.15, 4.71, 22.27], [2.75, 3.15, 20.92], [2.17, 4.62, 19.41], [4.88, 1.25, 29.15], [4.34, 2.82, 28.03], [4.88, 1.25, 26.49], [4.34, 2.82, 25.13], [4.87, 1.25, 23.73], [4.35, 2.8, 22.28], [4.89, 1.22, 20.85], [4.42, 2.85, 19.41], [-0.01, 2.19, 29.15], [-0.55, 3.76, 28.03], [-0.01, 2.19, 26.49], [-0.55, 3.76, 25.13], [-0.01, 2.19, 23.74], [-0.54, 3.79, 22.31], [0.0, 2.19, 20.98], [-0.61, 3.7, 19.51]], "relaxed_positions_A": [[-0.0, 2.2, 6.69], [7.6, 0.0, 7.45], [1.9, 1.1, 8.17], [7.6, 0.0, 9.74], [1.9, 1.1, 10.53], [-0.0, 2.2, 11.28], [1.9, 1.1, 12.85], [-0.0, 2.19, 13.62], [-0.01, 0.01, 14.46], [-0.0, 2.19, 16.0], [7.58, 0.0, 16.79], [1.99, 0.9, 17.47], [-1.9, 5.49, 6.69], [5.7, 3.3, 7.45], [-0.0, 4.39, 8.17], [5.7, 3.29, 9.74], [-0.0, 4.39, 10.53], [-1.9, 5.49, 11.28], [-0.0, 4.38, 12.85], [-1.93, 5.48, 13.61], [-1.89, 3.29, 14.46], [-1.93, 5.46, 15.93], [-1.89, 3.31, 16.8], [0.13, 4.56, 17.46], [3.8, 2.2, 6.69], [3.8, 0.0, 7.45], [5.7, 1.1, 8.17], [3.8, 0.0, 9.74], [5.7, 1.1, 10.53], [3.8, 2.2, 11.28], [5.7, 1.1, 12.85], [3.81, 2.22, 13.61], [-0.0, 6.58, 14.29], [3.79, 2.23, 15.93], [0.0, 6.58, 16.51], [5.48, 1.12, 17.47], [1.9, 5.49, 6.69], [1.9, 3.3, 7.45], [3.8, 4.39, 8.17], [1.9, 3.29, 9.74], [3.8, 4.39, 10.53], [1.9, 5.49, 11.28], [3.8, 4.39, 12.82], [1.92, 5.46, 13.61], [1.89, 3.28, 14.46], [1.94, 5.47, 15.93], [1.91, 3.27, 16.79], [3.8, 4.39, 17.51], [2.17, 0.31, 29.23], [1.63, 1.88, 28.11], [2.17, 0.31, 26.57], [1.62, 1.88, 25.21], [2.18, 0.31, 23.79], [1.64, 1.86, 22.38], [2.21, 0.33, 20.93], [1.63, 1.96, 19.58], [3.25, 5.96, 29.23], [6.51, 0.94, 28.11], [3.25, 5.95, 26.57], [6.51, 0.94, 25.21], [3.26, 5.95, 23.79], [6.49, 0.94, 22.38], [3.25, 5.92, 20.99], [6.59, 0.89, 19.58], [-2.18, 4.08, 29.23], [-2.72, 5.64, 28.11], [-2.18, 4.07, 26.57], [-2.72, 5.64, 25.21], [-2.18, 4.07, 23.79], [-2.7, 5.66, 22.35], [-2.2, 4.1, 20.98], [-2.78, 5.71, 19.52], [0.54, 5.02, 29.23], [-0.0, 6.58, 28.11], [0.54, 5.01, 26.57], [-0.0, 6.58, 25.21], [0.55, 5.02, 23.79], [3.8, -0.0, 22.31], [0.51, 5.03, 20.93], [0.0, 6.58, 19.32], [2.71, 3.13, 29.23], [2.17, 4.7, 28.11], [2.71, 3.13, 26.57], [2.17, 4.7, 25.21], [2.72, 3.14, 23.79], [2.15, 4.71, 22.35], [2.75, 3.14, 20.98], [2.15, 4.61, 19.51], [4.88, 1.25, 29.23], [4.34, 2.82, 28.11], [4.88, 1.25, 26.57], [4.34, 2.82, 25.21], [4.88, 1.25, 23.79], [4.35, 2.79, 22.35], [4.89, 1.21, 20.93], [4.44, 2.85, 19.51], [-0.01, 2.19, 29.23], [-0.55, 3.76, 28.11], [-0.0, 2.19, 26.57], [-0.55, 3.76, 25.21], [-0.0, 2.19, 23.81], [-0.54, 3.78, 22.38], [0.0, 2.19, 21.05], [-0.62, 3.72, 19.57]], "largest_force_eV_per_A": 0.029}, "run_times": ["structure search with the learned potential PET-MAD and D3 (104 atoms): 136 s on 16 vCPUs (Intel Xeon).", "r²SCAN+rVV10 relaxation of a slab in our DFT code, 5 runs (48 to 104 atoms): 55 to 495 s each on 16 vCPUs (AMD EPYC, Intel Xeon).", "r²SCAN+rVV10 single point of a slab in our DFT code, 5 runs (48 to 104 atoms): 57 to 273 s each on 16 vCPUs (AMD EPYC, Intel Xeon)."]}